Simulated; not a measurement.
{"series": "A vacancy at the Frank partial of interstitial type in diamond-cubic elements", "what_changes": "the host", "about": "These values are gathered from the members' own records, and the series may have further members that aren't given here. A pair of members is compared in the methods that have both. The methods disagree on it if two put it in opposite orders, each by more than any stated margin, and it's otherwise too close to tell if one is within that margin. Signs are counted likewise. A percentage is null where the mean size is within the margin. Agreement between methods doesn't show that they're right.", "quantities": [{"quantity": "the binding energy at the best place found, with the Fermi level at mid-gap unless a note says otherwise, in eV (positive for attraction)", "methods_and_checks": ["Plane-wave PAW DFT, on periodic arrays of dislocations 1 to 4 nm apart. r²SCAN relaxed the structures, and the other methods are single points. This kind of calculation missed its small check against measurements. In Si, r²SCAN binds neutral O 44% and neutral B 90% more strongly than measured, and neutral Au 53% more weakly, though measurements average over sites. A weaker check of sites, mostly against images of nitride alloys, passed with 9 of 10: in eight cases in GaN, AlN and diamond (four from one experiment) r²SCAN puts the solute on the observed side of the core, as its size alone would, and in GaN it picks the dislocation that gathers more Al, but not the one that gathers more Mg. Binding energies in other hosts, and the charge levels, are unchecked."], "members": [{"member": "diamond", "note": "Its charge is 0 at the core and −1 in the perfect crystal.", "r²SCAN": 6.22, "HSE06": 6.67, "dielectric-dependent r²SCAN hybrid": 6.32}, {"member": "Si", "r²SCAN": 2.67, "HSE06": 2.7, "dielectric-dependent r²SCAN hybrid": 2.76}], "agreement": {"margin": 0.03, "all methods": {"on_each_member's_sign": {"agree": 2, "disagree": 0}, "on_each_pair's_order": {"agree": 1, "disagree": 0}}, "HSE06 against r²SCAN": {"on_each_member's_sign": {"agree": 2, "disagree": 0}, "on_each_pair's_order": {"agree": 1, "disagree": 0}, "mean_difference": 0.24, "mean_absolute_difference_as_percent_of_the_mean_size": 5.4, "mean_absolute_difference_in_changes_between_members_as_percent_of_their_mean_size": 11.8}, "dielectric-dependent r²SCAN hybrid against r²SCAN": {"on_each_member's_sign": {"agree": 2, "disagree": 0}, "on_each_pair's_order": {"agree": 1, "disagree": 0}, "mean_difference": 0.095, "mean_absolute_difference_as_percent_of_the_mean_size": 2.1, "mean_absolute_difference_in_changes_between_members_as_percent_of_their_mean_size": 0.3}}}]}